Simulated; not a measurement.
{"formula": "K4AuBr3", "space_group": "Cmmm", "property": "band gap", "method": {"name": "HSE06, without phonons or spin–orbit coupling, but for the values that name the coupling", "program": "dft", "known_error": "In our tests on 150 semiconductors to which it gave 1 to 4 eV, HSE06 missed the measured gap by 0.3 eV on average, and was up to about 1 eV too narrow in ionic ones."}, "notes": ["The change that spin–orbit coupling makes to the gap is from HSE06 made self-consistent with it.", "In our tests on 16 gaps under 4 eV, HSE06 with the coupling was 0.2 eV narrower than measured on average, and it can be 1 eV narrower in an ionic crystal.", "Coordinates of k are in the reciprocal axes of the conventional cell."], "structure": {"cell": {"a": 9.296, "b": 13.107, "c": 4.617}, "sites": [["K", "4g", 0.2471, 0, 0], ["K", "4j", 0, 0.2488, 0.5], ["Au", "2c", 0.5, 0, 0.5], ["Br", "2d", 0, 0, 0.5], ["Br", "4e", 0.25, 0.25, 0]], "relaxed_in": "r²SCAN+rVV10", "starting_structure": "a calculated one from the Alexandria database"}, "values": {"band_gap_eV": 3.77, "gap_type": "direct", "valence_top_at": "zone-boundary point k = (0, 0, 0.5)", "conduction_bottom_at": "zone-boundary point k = (0, 0, 0.5)", "least_direct_gap_eV": 3.77, "band_gap_with_spin_orbit_eV": 3.69, "least_direct_gap_with_spin_orbit_eV": 3.69}, "ground_state": {"method": "r²SCAN+rVV10", "program": "dft", "energy_above_hull_meV_per_atom": 37, "band_gap_eV": 3.52, "band_gap_with_spin_orbit_eV": 3.42, "magnetic_order": "none"}, "run_times": {"this_property": ["HSE06 single point (8 atoms, 16 k-points): 5 s on 16 vCPUs (AMD EPYC).", "HSE06 single point with band energies (8 atoms, 12 k-points, bands at 1 k-point): 11 s on 16 vCPUs (Intel Xeon).", "HSE06+SOC single point with band energies (8 atoms, 12 k-points, bands at 1 k-point): 25 s on 16 vCPUs (Intel Xeon).", "Together these used 11 vCPU-minutes."]}}